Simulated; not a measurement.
{"formula": "PbTcO4Cl", "space_group": "Pmn2_1", "property": "relaxed structure and formation energy", "method": {"name": "r²SCAN", "program": "dft", "known_error": "On oxides and halides in our tests, it missed measured formation enthalpies by 0.07 eV per atom and volumes by 1% on average. Its competing phases and elements may have used any of our builds. Put on one zero, their energies agreed within 0.13 meV per atom in nine of ten, but about one magnetic run in fifty ended in another state."}, "notes": ["A learned potential took the relaxation's first steps, and DFT finished it. No distortion of lower symmetry was looked for, except any that an order of spins or orbitals brings, so the crystal may be unstable against one.", "The values with spin–orbit coupling rest on a further run, with no atom moved. All the others leave it out. In our tests on four compounds of Pb, formation energies lay 0.12 eV per atom below measured enthalpies on average without the coupling, and 0.03 below with it.", "The hull is built from a list of measured and predicted phases of these elements, in the same method. Most of those were relaxed by a learned potential and then loosely by DFT, which in a few left the potential's cell as it was.", "In our tests the cohesive energies of 22 transition metals missed by 0.4 eV per atom on average, and a compound carries its elements' errors in proportion.", "Without spin–orbit coupling, which lowers free atoms of Tl, Pb, Bi and Po, the cohesive energy is too high.", "The density takes Tc's mass number as 98.", "A label such as O1 counts that element's sites, in the structure's order.", "The formation energy is relative to fcc Pb, hcp Tc, O₂ molecules and Cl₂ molecules.", "Our list of phases has no other structure of this formula, so none was compared.", "Technetium has no stable isotope, so this crystal is radioactive.", "The gap in r²SCAN is typically 20 to 30% too narrow, by our tests."], "structure": {"cell": {"a": 5.666, "b": 9.381, "c": 4.554}, "sites": [["Pb", "2a", 0, 0.1781, 0], ["Tc", "2a", 0, 0.6291, 0.0085], ["O", "2a", 0, 0.4558, 0.8907], ["O", "2a", 0, 0.628, 0.3803], ["O", "4b", 0.2489, 0.2816, 0.3973], ["Cl", "2a", 0, 0.9639, 0.4367]], "relaxed_in": "r²SCAN", "before_relaxation": {"source": "a guess, made by putting other elements into another crystal's structure, and relaxing or resizing it with learned potentials", "space_group": "Pmn2_1", "cell": {"a": 5.625, "b": 9.299, "c": 4.562}, "sites": [["Pb", "2a", 0, 0.1792, 0], ["Tc", "2a", 0, 0.6302, 0.0129], ["O", "2a", 0, 0.4551, 0.8954], ["O", "2a", 0, 0.6289, 0.3845], ["O", "4b", 0.2471, 0.2793, 0.4027], ["Cl", "2a", 0, 0.963, 0.4427]]}}, "values": {"formation_energy_eV_per_atom": -1.508, "energy_above_hull_meV_per_atom": 0, "cohesive_energy_eV_per_atom": 4.61, "band_gap_eV": 2.99, "gap_is_direct": false, "least_direct_gap_eV": 3.16, "density_g_per_cm3": 5.55, "volume_Å3_per_atom": 17.29, "magnetic_order": "none", "formation_energy_with_spin_orbit_eV_per_atom": -1.457, "band_gap_with_spin_orbit_eV": 2.89, "least_direct_gap_with_spin_orbit_eV": 3.07, "dimensions_of_bonding": 3, "is_polar": true, "nearest_neighbours_Å": {"Tc–O": 1.69, "Pb–O": 2.49, "Pb–Cl": 2.83}, "neighbours": {"Pb": "3 O (2 at 2.49 and 1 at 2.65 Å) and 4 Cl (1 at 2.83, 2 at 3.14 and 1 at 3.26 Å) [2 more O at 3.23 Å]", "Tc": "4 O (1 at 1.69, 1 at 1.71 and 2 at 1.73 Å) [TcO₄ tetrahedron]", "O1": "1 Tc at 1.71 Å and 1 Pb at 2.65 Å (Tc–O–Pb 151°)", "O2": "1 Tc at 1.69 Å", "O3": "1 Tc at 1.73 Å and 1 Pb at 2.49 Å (Tc–O–Pb 150°)", "Cl": "4 Pb (1 at 2.83, 2 at 3.14 and 1 at 3.26 Å)"}, "lowest_mixture_of_other_formulas": [{"formula": "PbTc2O8", "space_group": "P31m", "share_of_atoms": 0.786, "formation_energy_eV_per_atom": -1.528, "structure_is_by_analogy": true}, {"formula": "PbCl2", "space_group": "Pnma", "share_of_atoms": 0.214, "formation_energy_eV_per_atom": -1.399, "structure_is_from": "the Materials Project"}], "energy_above_that_mixture_meV_per_atom": -7}, "notes_on_the_results": {"notes": ["Through its 3 O and 4 Cl, Pb shares edges with 4 Pb, and corners with 4 Pb and 3 Tc. Through its 4 O, Tc shares corners with 3 Pb.", "The relaxed crystal is itself among the listed phases, one built by analogy with a form of PbReO₄Cl.", "No moments survive from a start with parallel spins.", "The band gap is indirect, from Γ to a point near k = (0.33, 0, 0.5). The least direct gap lies at a point near k = (0.17, 0, 0.4). Here k is in the reciprocal axes of the conventional cell."]}, "run_times": {"relaxation_and_ground_state": ["The learned potential PET-MAD, first guess at the structure, which DFT may not use (14 atoms): 16 s on 4 vCPUs (AMD EPYC).", "r²SCAN single point, 2 runs (14 atoms): 12 s (36 k-points) and 26 s (48 k-points, spin-polarised) on 4 vCPUs (Intel Xeon).", "r²SCAN relaxation (14 atoms, 48 k-points, 9 steps): 49 s on 4 vCPUs (Intel Xeon).", "r²SCAN relaxation (14 atoms, 150 k-points, 2 steps): 7 s on 16 vCPUs (AMD EPYC).", "r²SCAN single point with band energies (14 atoms, 48 k-points, bands at 71 k-points): 7 s on 16 vCPUs (AMD EPYC).", "r²SCAN single point with band energies (14 atoms, 48 k-points, bands at 58 k-points): 40 s on 4 vCPUs (Intel Xeon).", "r²SCAN+SOC single point with band energies (14 atoms, 36 k-points, bands at 16 k-points): 10 s on 16 vCPUs (AMD EPYC).", "Together these used 16 vCPU-minutes."]}}